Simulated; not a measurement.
{"formula": "BaAg2CuV2O8", "space_group": "P-1", "property": "surface energy and band edges", "of": {"face": "(0 1 -1)", "terminations": ["half a plane of Ag2CuO2, with O at 0.19 Å beneath it as cut", "half a plane of Ag2CuO2, with 2 O at 0.23 Å beneath it as cut"]}, "method": {"name": "r²SCAN on a slab", "program": "dft"}, "notes": ["The cut leaves half of one plane on each side, and a face that ends in a whole plane can have very different values.", "The slab's two sides differ, so its energy and stress are their means, and any pair of numbers is in the order of the terminations.", "The slab is bare and stoichiometric. A learned potential (PET-OMat) chose its cut and starting positions, from which r²SCAN relaxed it.", "The remaining notes are on the crystal's structure and ground state.", "r²SCAN binds monovalent Cu in oxides too weakly against divalent Cu and the metal, by about 0.1 eV for each Cu atom in our test against measurement. So it makes Cu₂O unstable against CuO and Cu, though the real one is stable.", "r²SCAN can choose the wrong magnetic order, or give one to a crystal that really has none."], "caution": "Some of these results are doubtful; see the notes after them.", "values": {"mean_surface_energy_J_per_m2": null, "ionisation_energy_eV": null, "electron_affinity_eV": null}, "structure": {"cell": {"a": 5.396, "b": 5.629, "c": 14.25, "alpha": 95.94, "beta": 90.85, "gamma": 117.09}, "sites": [["Ag", "2i", 0.2887, 0.5939, 0.0906], ["Ag", "2i", 0.3328, 0.6789, 0.5906], ["Ba", "2i", 0.0527, 0.0715, 0.7521], ["Cu", "1a", 0, 0, 0], ["Cu", "1b", 0, 0, 0.5], ["V", "2i", 0.3344, 0.6741, 0.3723], ["V", "2i", 0.3713, 0.7428, 0.875], ["O", "2i", 0.0746, 0.7512, 0.4153], ["O", "2i", 0.1831, 0.4551, 0.9242], ["O", "2i", 0.2586, 0.3542, 0.3902], ["O", "2i", 0.2811, 0.992, 0.9171], ["O", "2i", 0.2692, 0.1498, 0.1071], ["O", "2i", 0.2848, 0.6697, 0.7583], ["O", "2i", 0.3344, 0.0931, 0.5786], ["O", "2i", 0.3484, 0.7085, 0.2558]], "relaxed_in": "r²SCAN", "starting_structure": "a calculated one from the Materials Project", "slab": {"atoms": 168, "thickness_A": 14.7, "surface_cell": {"a": 10.79, "b": 14.74, "gamma": 100.2}}}, "ground_state": {"method": "r²SCAN", "program": "dft", "energy_above_hull_meV_per_atom": 13, "magnetic_order": "antiferromagnetic"}, "notes_on_the_results": {"notes": ["More than 3.5 Å below the face, neighbouring atoms move 1.0 Å against each other as the slab relaxes, so it may no longer be a piece of this crystal. So its figures are unreliable, and none is given as a value.", "The cut breaks 12.8 Ba–O (2.87 to 3.00 Å), 5.1 Ag–O (2.39 to 2.44 Å), 2.6 Cu–O (1.94 Å) and 2.6 V–O (1.74 Å) bonds per nm², besides 3.8 Cu–O (2.56 to 2.65 Å) and 2.6 Ag–O (3.06 Å) contacts, for the two new faces together.", "The remaining notes are on the crystal's structure and ground state.", "Without a U, the gap in r²SCAN of a compound with moments on an open d shell can be several times too narrow."], "on_the_method": {"known_error": "None applies, since it gives no value."}}, "run_times": {"this_property": ["The learned potential PET-OMat, first guess at the structure, which DFT may not use (56 atoms): 15 s on 4 vCPUs (AMD EPYC).", "The learned potential PET-OMat, screening and relaxations of candidate slabs, 5 runs: from 9 s (at most 96 atoms) to 34 min (at most 198 atoms, 14 faces) on 16 vCPUs, summing to 54 min.", "r²SCAN relaxation in a fixed cell, 6 runs (spin-polarised, cell with vacuum): from 86 s (56 atoms, 6 k-points, 8 steps) to 31 min (168 atoms, 4 k-points, 19 steps) on 16 vCPUs (AMD EPYC), summing to 55 min.", "r²SCAN relaxation in a fixed cell (280 atoms, 4 k-points, spin-polarised, cell with vacuum, 8 steps): 11 min on 32 vCPUs (Intel Xeon).", "r²SCAN single point, 13 runs (spin-polarised): from 38 s (56 atoms, 20 k-points) to 13 min (280 atoms, 6 k-points, cell with vacuum) on 16 vCPUs (AMD EPYC), summing to 48 min.", "r²SCAN single point with band energies, 4 runs (spin-polarised): from 32 s (56 atoms, 12 k-points, bands at 1 k-point) to 27 min (280 atoms, 6 k-points, bands at 14 k-points, cell with vacuum) on 16 vCPUs (AMD EPYC), summing to 50 min.", "HSE06 single point with band energies (56 atoms, 8 k-points, bands at 4 k-points, spin-polarised): 2.9 min on 32 vCPUs (AMD EPYC).", "HSE06 single point, 2 runs (56 atoms, 6 k-points, spin-polarised, cell with vacuum): 5.1 to 5.7 min each on 16 vCPUs (AMD EPYC).", "Together these used 66 vCPU-hours.", "These runs were for 4 cuts of its faces together."]}}